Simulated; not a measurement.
{"formula": "ScPdGa", "space_group": "Pnma", "property": "surface energy and work function", "of": {"face": "(1 0 0)", "terminations": ["Sc, with Sc at 0.11 Å beneath it as cut", "Ga, with Pd at 0.18 Å beneath it as cut"]}, "method": {"name": "r²SCAN on a slab", "program": "dft", "known_error": "In our r²SCAN tests, work functions were 0.2 eV too low on average and up to 0.7 (37 faces of 16 crystals), and five elements' mean surface energies within 21% of measurement; compounds' are untested."}, "notes": ["The surface stress is rough: in our test on one face of a metal, it went from 0.8 to 1.9 N/m with the mesh and the thickness.", "The cut breaks 18.2 Sc–Ga (2.96 to 3.03 Å), 18.2 Sc–Pd (2.82 to 3.17 Å), 6.1 Pd–Ga (2.71 Å) and 6.1 Sc–Sc (3.18 Å) bonds per nm², for the two new faces together.", "The slab's two sides differ, so its energy and stress are their means, and any pair of numbers is in the order of the terminations.", "The slab is bare and stoichiometric. A learned potential (PET-OMat) chose its cut and starting positions, from which r²SCAN relaxed it, with its middle held. A reconstruction may have been missed, and no other thickness was tried."], "caution": "The crystal's structure or ground state is in some doubt; see the notes after the results.", "values": {"mean_surface_energy_J_per_m2": 1.47, "work_function_eV": [2.69, 4.52], "mean_tensile_surface_stress_averaged_over_directions_N_per_m": 1.1, "outer_atoms_move_out_from_slab_middle_A": [{"Sc": -0.21}, {"Ga": -0.1}]}, "structure": {"cell": {"a": 6.279, "b": 4.373, "c": 7.534}, "sites": [["Sc", "4c", -0.0088, 0.25, 0.2172], ["Pd", "4c", 0.23, 0.25, 0.5877], ["Ga", "4c", 0.299, 0.25, 0.9189]], "relaxed_in": "r²SCAN", "starting_structure": "a calculated one from the Materials Project", "slab": {"atoms": 24, "thickness_A": 12.6, "surface_cell": {"a": 4.37, "b": 7.53, "gamma": 90.0}}}, "ground_state": {"method": "r²SCAN", "program": "dft", "energy_above_hull_meV_per_atom": 0, "magnetic_order": "none"}, "notes_on_the_results": {"notes": ["Another cut of this face gives 1.48 J/m², as the mean of its two sides.", "Another cut of this face gives 1.48 J/m².", "The remaining notes are on the crystal's structure and ground state.", "Learned potentials relaxed some other structures of this formula and put them higher, and DFT didn't calculate them, so one may still be lower."]}, "run_times": {"this_property": ["The learned potential PET-OMat, first guess at the structure, which DFT may not use (12 atoms): 7 s on 4 vCPUs (Intel Xeon).", "The learned potential PET-OMat, screening and relaxations of candidate slabs, 4 runs (at most 112 atoms): from 52 s (1 face) to 5.4 min (13 faces) on 16 vCPUs (AMD EPYC), summing to 8.4 min.", "r²SCAN relaxation in a fixed cell, 2 runs (36 atoms, 36 k-points, cell with vacuum): 4 s (5 steps) and 5 s (7 steps) on one H100 GPU.", "r²SCAN relaxation in a fixed cell (24 atoms, 45 k-points, cell with vacuum, 4 steps): 3.2 min on 4 vCPUs (Intel Xeon 6975P-C).", "r²SCAN single point, 5 runs: from 70 s (12 atoms, 1,092 k-points) to 10 min (36 atoms, 78 k-points, cell with vacuum) on 4 vCPUs, summing to 20 min.", "r²SCAN relaxation in a fixed cell, 3 runs (cell with vacuum): from 27 s (24 atoms, 45 k-points, 5 steps) to 3.6 min (48 atoms, 27 k-points, 5 steps) on 16 vCPUs, summing to 5.1 min.", "r²SCAN single point, 5 runs: from 16 s (12 atoms, 1,053 k-points) to 2.4 min (48 atoms, 52 k-points, cell with vacuum) on 16 vCPUs, summing to 4.6 min.", "Together these used 6.3 vCPU-hours and 9 s of an H100.", "These runs were for 6 cuts of its faces together."]}}